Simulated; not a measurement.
{"material": "amorphous SiO₂/largely crystalline HfO₂ with an oxide layer of 50% P and 50% Y", "family": "dipole layers between amorphous silica and largely crystalline hafnia", "design": {"dopant": "P", "codopant": "Y", "share": 50}, "added_cations_1e14_per_cm2": {"P": 3.63, "Y": 3.63}, "method": "Learned potentials made this structure. NEP89 quenched the two films, and PET-MAD relaxed them, and then, with every mass set to 25 u, melted the middle of the stack at 5000 K, held it at 3200 K for 4.5 ps, cooled it to 1400 K in 9 ps and then to 100 K, and relaxed it. r²SCAN at 500 eV (PAW, Γ point, dipole correction) then relaxed it for up to 12 steps, towards 0.12 eV/Å. Atoms tagged 0 stayed where the potentials put them, and those tagged 2 moved as one body. A threshold shift is the vacuum step of a blank, which is the same stack with a layer of HfO₂, less this stack's. In trials with P alone, no chain of bonds joined the silica to the hafnia in 3 of 16 cells. The shift of such a cell is that of two separate faces with the oxide between them, and not of a bonded gate stack.", "check_against_measurements": "This method missed its check: for six elements, differences between mean shifts were 0.32 V off, where 0.25 was allowed and predicting no change gives 0.44. That supports a large change's direction, and not its size. The other quantities are unchecked. No measured shift was compared for P. Measured with Y alone, in other stacks: −0.14 V for 0.1 nm of its oxide, and −0.22 V for 0.7 nm (Zheng et al., IEEE Transactions on Electron Devices, 2022).", "limits": "There is no silicon channel, gate metal or fixed charge, and the layer was put at the interface by hand. The potentials have no explicit long-range electrostatics. PET-MAD's energies favour large dipoles more than r²SCAN's do, so it probably exaggerates differences between layers. The slab's free faces can set its gap.", "note": "This is one small glass. Its step scatters by about 0.8 V from glass to glass, so only the mean of many is a prediction. A state's shares are as the DFT code divides it among the atoms, and another division would give other shares.", "caution": "Some of these results are doubtful; see the notes after them.", "zero_of_the_shifts": "The blank only adds HfO₂ to HfO₂, which should shift nothing, yet its vacuum step lies 0.26 ± 0.05 V from that of the stack with no layer, for an unknown cause. So the zero of these shifts is unsure by about that much, and those from the blank were mostly more negative than the measured ones.", "threshold_shift_of_all_cells_V": {"mean": -0.352, "standard_error": 0.103, "cells": 126, "mean_from_the_stack_with_no_layer": -0.091}, "r2SCAN": {"vacuum_step_hafnia_less_silica_eV": -3.432, "slab_gap_eV": 2.703, "highest_filled_state_shares": {"O": 0.96, "Si": 0.03, "Hf": 0.0, "Y": 0.01, "P": 0.0}, "lowest_empty_state_shares": {"O": 0.43, "Si": 0.0, "Hf": 0.56, "Y": 0.01, "P": 0.0}, "threshold_shift_V": 1.792, "largest_force_left_eV_per_angstrom": 0.066, "dopants": {"P": {"effective_coordination_number": 3.91, "oxygen_bond_angstrom": 1.54, "share_of_its_oxygens_on_Si": 0.13, "share_of_its_oxygens_on_Hf": 0.4}, "Y": {"effective_coordination_number": 4.39, "oxygen_bond_angstrom": 2.195, "share_of_its_oxygens_on_Si": 0.35, "share_of_its_oxygens_on_Hf": 0.29}}, "Si_O_Si_bridges": 44, "oxygens_on_one_Si": 8, "O_O_bonds": 0}, "HSE06_on_that_structure": {"vacuum_step_hafnia_less_silica_eV": -3.633, "slab_gap_eV": 3.733}, "structure_from_the_learned_potentials": {"cell_angstrom": [10.5, 10.5, 30.0], "elements": "O O Si O Si O Si O O O O Si O Si O O Si O O O O O O Si O O O O Si O O O Si Si Si O O Si O O Si O Si O O Si Si O O Si O Si Si O Si Si O O O O O O O O O O O Si O O Si Si O O Hf Hf O O O Hf Hf O O O O Hf Hf O Hf O Hf Hf O O O O O O O Hf Hf O O O O O O O O O Hf Hf O O O Hf Hf O O Hf O Hf O O O O Hf O Hf Hf O Hf Hf O O O O O Hf O Hf O O O O Y P O O O O P O Y O P O P O O O O O O O Y O Y", "tags": "000011001110110101010000001100001000010110110011101011110100011001001010111221221112122122212111212211112111122112121222212221112221122212121221111111111111111111111111", "positions_angstrom": [[2.664, 7.051, 7.547], [5.564, 3.476, 8.019], [6.219, 0.589, 7.049], [2.446, 10.055, 8.959], [5.484, 4.274, 11.673], [5.851, 0.459, 10.417], [6.163, 3.412, 6.518], [1.375, 8.033, 5.514], [6.172, 0.158, 13.081], [6.74, 6.898, 10.134], [9.842, 8.23, 11.681], [8.824, 4.387, 7.336], [5.082, 5.857, 11.793], [2.639, 0.129, 13.19], [7.292, 1.156, 8.161], [0.704, 5.793, 11.252], [5.41, 6.345, 6.025], [4.085, 7.198, 9.829], [6.736, 7.254, 5.715], [0.207, 10.229, 10.184], [0.376, 8.959, 7.766], [8.032, 5.595, 8.016], [9.531, 3.603, 8.576], [0.558, 3.048, 8.598], [3.46, 4.846, 8.597], [6.916, 9.828, 6.314], [7.105, 4.287, 11.32], [8.059, 2.022, 10.496], [0.179, 8.973, 6.168], [4.008, 6.889, 5.331], [3.392, 2.081, 8.619], [5.607, 4.732, 5.701], [0.704, 4.195, 11.389], [7.649, 8.38, 6.506], [3.836, 6.4, 8.474], [9.908, 4.815, 6.196], [5.872, 1.86, 6.052], [9.523, 9.796, 11.234], [5.21, 6.528, 7.623], [1.256, 7.872, 9.915], [8.19, 3.143, 11.648], [7.77, 8.082, 8.117], [5.327, 7.172, 10.885], [9.368, 6.687, 9.723], [9.162, 8.438, 5.869], [3.307, 0.58, 7.996], [7.923, 6.808, 9.062], [9.456, 0.179, 12.529], [9.742, 3.652, 11.761], [0.934, 4.253, 6.09], [0.364, 3.557, 14.776], [4.21, 3.451, 8.882], [7.342, 0.754, 9.803], [3.813, 0.338, 12.097], [1.064, 9.301, 9.188], [5.316, 10.235, 11.803], [0.987, 2.714, 5.469], [4.671, 3.559, 10.44], [1.383, 4.032, 7.62], [1.86, 5.415, 5.457], [4.829, 0.07, 7.745], [1.16, 3.302, 10.101], [8.196, 9.937, 10.26], [2.594, 0.757, 6.541], [7.766, 3.491, 6.537], [4.705, 1.887, 16.034], [0.278, 0.039, 5.661], [2.464, 6.873, 5.927], [5.302, 8.6, 11.63], [0.528, 1.597, 7.85], [0.044, 7.149, 10.695], [1.073, 1.298, 6.32], [3.961, 6.454, 14.296], [0.075, 8.886, 19.005], [6.419, 8.713, 20.601], [2.384, 8.684, 24.249], [0.913, 8.687, 22.855], [2.016, 5.484, 18.854], [8.884, 8.695, 22.648], [2.386, 1.682, 24.248], [9.45, 6.985, 19.376], [2.545, 8.817, 18.579], [5.071, 8.48, 19.111], [1.238, 10.435, 24.669], [8.383, 1.952, 19.926], [2.385, 5.18, 24.246], [10.301, 3.433, 23.133], [0.209, 6.963, 20.928], [7.638, 5.186, 24.233], [3.683, 6.933, 24.618], [5.048, 6.935, 23.143], [1.37, 1.729, 20.588], [3.681, 10.433, 24.624], [8.161, 5.634, 20.185], [2.764, 0.762, 17.225], [0.121, 10.388, 21.112], [8.884, 1.685, 22.651], [5.29, 1.492, 18.91], [0.916, 5.183, 22.85], [5.045, 10.434, 23.145], [1.859, 5.033, 20.715], [0.403, 1.159, 18.959], [8.047, 8.451, 19.432], [2.586, 0.094, 20.332], [3.63, 8.688, 22.663], [5.68, 6.928, 21.122], [7.577, 10.398, 20.949], [5.585, 3.384, 21.095], [0.097, 3.626, 20.75], [6.16, 8.686, 22.849], [5.049, 3.434, 23.142], [8.998, 3.83, 19.131], [2.756, 7.091, 20.601], [6.162, 1.683, 22.856], [2.645, 3.244, 20.42], [10.303, 6.935, 23.131], [1.571, 8.738, 20.549], [8.935, 6.938, 24.601], [6.492, 10.432, 24.667], [7.637, 8.686, 24.234], [8.888, 5.186, 22.648], [3.441, 6.854, 18.623], [1.238, 3.435, 24.669], [8.933, 10.437, 24.611], [3.634, 1.681, 22.662], [1.051, 8.803, 16.117], [9.131, 10.479, 19.683], [8.554, 0.277, 17.743], [7.639, 1.683, 24.239], [10.3, 10.437, 23.136], [3.682, 3.43, 24.618], [4.15, 10.245, 18.976], [6.482, 1.631, 20.544], [6.162, 5.186, 22.848], [6.493, 3.438, 24.664], [1.24, 6.932, 24.664], [4.831, 5.41, 18.978], [8.932, 3.436, 24.604], [1.032, 10.083, 17.456], [3.634, 5.18, 22.662], [6.243, 5.144, 20.416], [0.916, 1.686, 22.854], [6.494, 6.936, 24.662], [5.174, 10.395, 20.907], [9.16, 2.759, 17.427], [5.104, 3.453, 17.796], [3.954, 0.553, 16.172], [10.369, 0.885, 16.204], [2.727, 4.373, 15.058], [4.988, 4.729, 16.007], [9.771, 5.46, 18.233], [8.993, 1.389, 16.758], [6.948, 3.844, 18.854], [10.018, 1.634, 13.899], [4.773, 10.012, 16.929], [3.819, 5.51, 15.447], [1.586, 1.272, 13.389], [1.362, 4.487, 14.184], [3.214, 6.416, 16.593], [8.042, 2.578, 13.145], [3.471, 0.04, 14.815], [5.247, 3.457, 13.019], [2.091, 9.141, 13.072], [1.703, 4.022, 12.71], [0.973, 5.944, 14.194], [6.231, 1.95, 14.12], [8.066, 1.512, 15.569], [2.096, 7.752, 14.57]]}, "structure_after_r2SCAN": {"cell_angstrom": [10.5, 10.5, 30.0], "elements": "O O Si O Si O Si O O O O Si O Si O O Si O O O O O O Si O O O O Si O O O Si Si Si O O Si O O Si O Si O O Si Si O O Si O Si Si O Si Si O O O O O O O O O O O Si O O Si Si O O Hf Hf O O O Hf Hf O O O O Hf Hf O Hf O Hf Hf O O O O O O O Hf Hf O O O O O O O O O Hf Hf O O O Hf Hf O O Hf O Hf O O O O Hf O Hf Hf O Hf Hf O O O O O Hf O Hf O O O O Y P O O O O P O Y O P O P O O O O O O O Y O Y", "tags": "000011001110110101010000001100001000010110110011101011110100011001001010111221221112122122212111212211112111122112121222212221112221122212121221111111111111111111111111", "positions_angstrom": [[2.664, 7.051, 7.547], [5.564, 3.476, 8.019], [6.219, 0.589, 7.049], [2.446, 10.055, 8.959], [5.445, 4.232, 11.688], [5.816, 0.394, 10.414], [6.163, 3.412, 6.518], [1.375, 8.033, 5.514], [6.06, 0.163, 13.081], [6.786, 6.846, 10.15], [9.793, 8.163, 11.635], [8.824, 4.387, 7.336], [5.074, 5.824, 11.801], [2.532, -0.26, 13.106], [7.292, 1.156, 8.161], [0.698, 5.74, 11.32], [5.41, 6.345, 6.025], [4.114, 7.186, 9.837], [6.736, 7.254, 5.715], [0.207, 10.17, 10.189], [0.376, 8.959, 7.766], [8.032, 5.595, 8.016], [9.531, 3.603, 8.576], [0.558, 3.048, 8.598], [3.46, 4.846, 8.597], [6.916, 9.828, 6.314], [7.067, 4.221, 11.406], [7.997, 1.961, 10.551], [0.179, 8.973, 6.168], [4.008, 6.889, 5.331], [3.392, 2.081, 8.619], [5.607, 4.732, 5.701], [0.639, 4.13, 11.38], [7.649, 8.38, 6.506], [3.836, 6.4, 8.474], [9.908, 4.815, 6.196], [5.872, 1.86, 6.052], [9.482, 9.714, 11.166], [5.21, 6.528, 7.623], [1.276, 7.829, 9.916], [8.142, 3.067, 11.713], [7.77, 8.082, 8.117], [5.365, 7.121, 10.875], [9.417, 6.633, 9.681], [9.162, 8.438, 5.869], [3.307, 0.58, 7.996], [7.954, 6.803, 9.052], [9.368, 0.078, 12.474], [9.671, 3.625, 11.754], [0.934, 4.253, 6.09], [0.329, 3.281, 14.774], [4.21, 3.451, 8.882], [7.307, 0.716, 9.788], [3.714, 0.108, 12.078], [1.082, 9.263, 9.179], [5.278, 10.159, 11.784], [0.987, 2.714, 5.469], [4.658, 3.531, 10.446], [1.383, 4.032, 7.62], [1.86, 5.415, 5.457], [4.829, 0.07, 7.745], [1.139, 3.265, 10.105], [8.171, 9.891, 10.194], [2.594, 0.757, 6.541], [7.766, 3.491, 6.537], [4.488, 1.196, 16.03], [0.278, 0.039, 5.661], [2.464, 6.873, 5.927], [5.361, 8.526, 11.671], [0.528, 1.597, 7.85], [0.064, 7.095, 10.686], [1.073, 1.298, 6.32], [4.138, 5.94, 14.41], [-0.246, 8.121, 18.872], [6.095, 7.941, 20.549], [1.95, 7.908, 24.179], [0.48, 7.91, 22.785], [1.669, 4.778, 18.768], [8.451, 7.919, 22.578], [1.952, 0.906, 24.178], [9.105, 6.241, 19.245], [2.236, 8.067, 18.562], [4.749, 7.717, 19.073], [0.805, 9.659, 24.6], [8.031, 1.173, 19.831], [1.952, 4.404, 24.176], [9.868, 2.657, 23.063], [-0.2, 6.189, 20.844], [7.205, 4.409, 24.163], [3.25, 6.156, 24.549], [4.614, 6.158, 23.073], [1.016, 0.964, 20.538], [3.248, 9.657, 24.554], [7.797, 4.935, 20.094], [2.552, 0.021, 17.179], [-0.279, 9.594, 21.038], [8.451, 0.908, 22.581], [4.937, 0.752, 18.895], [0.483, 4.406, 22.78], [4.612, 9.658, 23.076], [1.428, 4.313, 20.613], [0.096, 0.395, 18.911], [7.709, 7.723, 19.353], [2.228, -0.666, 20.305], [3.197, 7.912, 22.593], [5.319, 6.166, 21.078], [7.236, 9.638, 20.859], [5.229, 2.609, 21.052], [-0.318, 2.859, 20.704], [5.727, 7.909, 22.78], [4.616, 2.657, 23.073], [8.647, 3.075, 19.08], [2.357, 6.326, 20.59], [5.729, 0.906, 22.786], [2.234, 2.518, 20.353], [9.87, 6.158, 23.062], [1.2, 7.99, 20.458], [8.502, 6.161, 24.531], [6.059, 9.656, 24.598], [7.204, 7.909, 24.165], [8.455, 4.41, 22.578], [3.146, 6.113, 18.611], [0.804, 2.658, 24.6], [8.5, 9.661, 24.541], [3.201, 0.905, 22.592], [1.109, 8.192, 15.963], [8.782, 9.711, 19.55], [8.312, -0.457, 17.583], [7.206, 0.907, 24.169], [9.866, 9.661, 23.066], [3.249, 2.653, 24.549], [3.828, 9.489, 18.932], [6.143, 0.864, 20.5], [5.729, 4.409, 22.779], [6.06, 2.661, 24.594], [0.807, 6.155, 24.594], [4.468, 4.623, 19.02], [8.499, 2.66, 24.534], [0.782, 9.368, 17.334], [3.201, 4.404, 22.592], [5.908, 4.379, 20.399], [0.483, 0.909, 22.784], [6.061, 6.16, 24.592], [4.823, 9.619, 20.86], [8.935, 2.027, 17.409], [4.735, 2.72, 17.793], [3.783, -0.161, 16.139], [10.171, 0.236, 16.13], [2.764, 3.84, 14.942], [4.982, 3.98, 15.973], [9.453, 4.676, 18.189], [8.774, 0.698, 16.66], [6.594, 3.076, 18.829], [9.937, 1.364, 13.941], [4.567, 9.288, 16.918], [3.877, 4.888, 15.432], [1.53, 0.861, 13.55], [1.371, 4.154, 14.169], [3.254, 5.669, 16.648], [8.009, 2.49, 13.222], [3.348, -0.692, 14.771], [5.16, 3.407, 13.028], [2.025, 8.75, 12.864], [1.627, 3.765, 12.671], [1.148, 5.638, 14.284], [6.128, 1.916, 14.151], [7.89, 0.941, 15.468], [2.374, 7.417, 14.393]]}, "notes_on_the_results": {"known_limit": "The melt's height was fixed by an assumed volume for each oxide, mostly near its crystal's, so the added thickness largely repeats that input, and says little about which volumes suit a glass. Also, the blank's own HfO₂ opens about two Si–O–Si bridges a cell, and leaves about four more oxygens on one Si, so a gain in bridges against the blank needn't mean that a layer makes any. "}, "run_times": ["melt and quench of 2 cells with the learned potential PET-MAD, 64 runs (168 atoms): 2,067 to 4,628 s each on 4 vCPUs (AMD EPYC, Intel Xeon).", "r²SCAN relaxation, 128 runs (168 atoms): 126 to 1,154 s each on 16 vCPUs (AMD EPYC, Intel Xeon).", "HSE06 single point, 4 runs (168 atoms): 426 to 1,003 s each on 16 vCPUs (AMD EPYC, Intel Xeon)."]}